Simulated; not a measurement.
{"formula": "CdCr2Se4", "space_group": "Fd-3m", "property": "the gap and the moments in a hybrid functional", "method": {"name": "a hybrid functional, starting from the crystal as relaxed in r²SCAN", "program": "dft", "settings": {"hybrid": "PBE0"}, "run_in": "PBE0", "as_run": ["The DFT code calculated the crystal as relaxed in r²SCAN, with no atom moved and in its magnetic order, in PBE0, which has 25% exact exchange at every range, with the rest of exchange and correlation from PBE."], "in_general": "Bands and any moments are made self-consistent in the hybrid from the ground state's magnetic order, with atoms held and without spin–orbit coupling. The less a crystal screens, the more exact exchange it needs. In our tests against 125 nonmagnetic solids' measured gaps, HSE06 was mostly nearer where PBE0 gave under 5 eV, which averaged 0.5 too wide. PBE0 was nearer above. Beyond 6.5 eV both fell short. The DFT code gives the levels and the moments, and our own scripts find the band edges among them."}, "notes": ["The DFT code calculated the crystal as relaxed in r²SCAN, with no atom moved and in its magnetic order, in PBE0, which has 25% exact exchange at every range, with the rest of exchange and correlation from PBE."], "values": {"band_gap_by_PBE0_in_eV": 1.92}, "structure": {"origin_choice": 2, "cell": {"a": 10.81}, "sites": [["Cd", "8a", 0.125, 0.125, 0.125], ["Cr", "16d", 0.5, 0.5, 0.5], ["Se", "32e", 0.2646, 0.2646, 0.2646]], "relaxed_in": "r²SCAN", "starting_structure": "a measured one from the Crystallography Open Database"}, "notes_on_the_results": {"notes": ["Band gap (PBE0): 1.92 eV, indirect, from Γ to a point near k = (0.86, 0, 0). Both edges belong to the majority spin. The least direct gap within one spin is 2.30 eV, at Γ. r²SCAN's own gap is 0.88 eV, and its least direct gap within one spin is 1.08 eV. Here k is in the reciprocal axes of the conventional cell.", "Moments in PBE0: Cr 3.03 (2.96 before) μB, with a net moment of 6.00 μB per formula unit."]}, "run_times": {"this_calculation": ["PBE0 single point (14 atoms, 3×3×3 k-mesh, spin-polarised): 43 s on 16 vCPUs (Intel Xeon).", "PBE0 single point with band energies (14 atoms, 3×3×3 k-mesh, bands at 4 k-points, spin-polarised): 4.0 min on 16 vCPUs (Intel Xeon).", "Together these used 76 vCPU-minutes."]}}